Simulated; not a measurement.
{"formula": "YAuGa2", "space_group": "Cmcm", "property": "Mössbauer parameters", "of": {"nucleus": "197Au"}, "method": {"name": "r²SCAN", "program": "dft", "known_error": "Those of linear gold(I) were 11 to 38% too small, and those of square-planar gold(III) up to 1.9 mm/s off, most of all where the measured one is near zero."}, "notes": ["Spin–orbit coupling is left out, which can move the gradients at and beside Au. In our tests it moved some heavy elements' by next to nothing, and Bi's in Bi₂Se₃ by over half.", "Where the asymmetry is near 1, the signs and Vzz's axis say little.", "The line was fitted to shifts from −1.47 to +2.45 mm/s, so one outside that range may be further off."], "structure": {"cell": {"a": 4.478, "b": 10.285, "c": 6.623}, "sites": [["Y", "4c", 0, 0.0904, 0.25], ["Au", "4c", 0, 0.7966, 0.25], ["Ga", "8f", 0, 0.3805, 0.0521]], "relaxed_in": "r²SCAN", "starting_structure": "a calculated one from the Alexandria database"}, "values": {"sites": {"Au": {"isomer_shift_mm_per_s": null, "quadrupole_splitting_mm_per_s": -0.68, "Vzz_1e21_V_per_m2": -5.66, "asymmetry": 0.9, "Vzz_axis": "along b (towards a neighbouring Y)"}}}, "ground_state": {"method": "r²SCAN", "program": "dft", "energy_above_hull_meV_per_atom": 4, "magnetic_order": "none"}, "notes_on_the_results": {"notes": ["The parameters are for atoms at rest. Velocities are for the γ ray of 77.3 keV. The splitting has the sign of eQVzz, for the ground level's tabulated quadrupole moment Q of +547 mb (Stone, IAEA, INDC(NDS)-0833, 2021).", "At Au the isomer shift comes out as +3.35 mm/s.", "By Löwdin's projections in the DFT code, Au's d orbitals hold 9.51 electrons, and dxy + dx²−y² − (dxz + dyz)/2 − dz² is +0.01, with z along the axis of Vzz. These counts move charge from anions to cations, so they compare only between sites with like neighbours, and to about 0.03 electron. A positive imbalance makes Vzz more positive, but uneven p orbitals, which aren't counted, often outweigh it.", "The isomer shift is against a source in Pt, from the density at the nucleus by a straight line that is fitted to the measured shifts of 12 sites. It misses those by nearly a fifth of their range, so the shift isn't given as a value."]}, "run_times": {"this_property": ["r²SCAN single point with electric field gradients (8 atoms, 2,560 k-points): 97 s on 4 vCPUs (Intel Xeon).", "r²SCAN single point with electric field gradients on a coarser k-mesh as a check (8 atoms, 1,350 k-points): 78 s on 4 vCPUs (Intel Xeon).", "r²SCAN single point (8 atoms, 600 k-points): 36 s on 4 vCPUs (AMD EPYC).", "Together these used 14 vCPU-minutes."]}}